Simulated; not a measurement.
{"formula": "TlGaSb2O8", "space_group": "Cmmm", "property": "Mössbauer parameters", "of": {"nucleus": "121Sb"}, "method": {"name": "r²SCAN", "program": "dft", "known_error": "In our tests its isomer shifts missed 16 measured ones by 0.5 mm/s on average, and its quadrupole couplings missed 83 measured ones of various elements, three of them Sb's, by 10% in the median."}, "notes": ["The parameters are for atoms at rest. Velocities are for the γ ray of 37.13 keV. The coupling is eQVzz, for the ground level's tabulated quadrupole moment Q of −543 mb (Stone, IAEA, INDC(NDS)-0833, 2021).", "The isomer shift is against InSb, from the density at the nucleus by a straight line that is fitted to the measured shifts of 16 sites. In our tests that line put InSb itself at +0.47 mm/s, and not at zero. How well it ranks similar crystals hasn't been tested.", "Spin–orbit coupling is left out, which can move the gradients at and beside Tl and Sb. In our tests it moved some heavy elements' by next to nothing, and Bi's in Bi₂Se₃ by over half."], "structure": {"cell": {"a": 6.543, "b": 6.957, "c": 6.303}, "sites": [["Tl", "2a", 0, 0, 0], ["Ga", "2d", 0, 0, 0.5], ["Sb", "4l", 0, 0.5, 0.2575], ["O", "4i", 0, 0.3247, 0], ["O", "4j", 0, 0.3082, 0.5], ["O", "8o", 0.2015, 0, 0.2739]], "relaxed_in": "r²SCAN", "starting_structure": "a calculated one from the Alexandria database"}, "values": {"sites": {"Sb": {"isomer_shift_mm_per_s": 7.91, "quadrupole_coupling_mm_per_s": -4.74, "Vzz_1e21_V_per_m2": 10.8, "asymmetry": 0.65, "Vzz_axis": "along b"}}}, "ground_state": {"method": "r²SCAN", "program": "dft", "energy_above_hull_meV_per_atom": 50, "magnetic_order": "none"}, "notes_on_the_results": {"notes": ["By Löwdin's projections, Sb's valence shell holds 0.99 s and 1.73 p electrons, of which the p orbital along the axis of Vzz holds 0.56 electrons, and the two across it 0.58 each on average. These counts move charge from anions to cations, so they compare only between sites with like neighbours, and to about 0.03 electron. In our tests an imbalance of under 0.2 electron followed the gradient poorly. In a few test crystals an s electron was worth about −19 mm/s of shift, and a p electron +1.", "The remaining notes are on the crystal's structure and ground state.", "At its size, the gap in r²SCAN is typically 20 to 40% too narrow, by our tests, and can be under half the real one."]}, "run_times": {"this_property": ["r²SCAN single point with electric field gradients (12 atoms, 256 k-points): 19 s on 4 vCPUs (Intel Xeon).", "r²SCAN single point (12 atoms, 256 k-points): 25 s on 4 vCPUs (Intel Xeon).", "Together these used 2.9 vCPU-minutes."]}}